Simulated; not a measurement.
{"formula": "Ca4InO5", "space_group": "I4/m", "property": "electric field gradients and quadrupole couplings", "method": {"name": "r²SCAN", "program": "dft", "known_error": "In our tests on 74 crystals, 83 quadrupole couplings of various elements lay typically 10% from the measured ones, and within 25% four times in five, though small ones can be far off."}, "notes": ["The gradients are for atoms at rest. Vzz is the tensor's principal value of largest size. A coupling is the size of eQVzz/h, for the isotope's tabulated quadrupole moment Q (Stone, IAEA, INDC(NDS)-0833, 2021). A site's number counts its element's sites in the structure's order.", "Spin–orbit coupling is left out, which can move the gradients at and beside In. In our tests it moved some heavy elements' by next to nothing, and Bi's in Bi₂Se₃ by over half."], "caution": "Some of these results are doubtful; see the notes after them.", "values": {"sites": {"Ca": {"Vzz_1e21_V_per_m2": 1.09, "asymmetry": 0.0, "isotope": "43Ca", "quadrupole_coupling_size_MHz": 1.07, "highest_NQR_line_MHz": 0.23}, "In": {"Vzz_1e21_V_per_m2": -3.23, "asymmetry": 0.0, "Vzz_axis": "along c (towards a neighbouring O)", "isotope": "115In", "quadrupole_coupling_size_MHz": 60.3, "highest_NQR_line_MHz": 10.0}, "O1": {"Vzz_1e21_V_per_m2": 9.47, "asymmetry": 0.0, "isotope": "17O", "quadrupole_coupling_size_MHz": 5.86, "highest_NQR_line_MHz": 1.76}, "O2": {"Vzz_1e21_V_per_m2": 2.77, "asymmetry": 0.13, "isotope": "17O", "quadrupole_coupling_size_MHz": 1.72, "highest_NQR_line_MHz": 0.513}}}, "structure": {"cell": {"a": 7.665, "c": 4.774}, "sites": [["Ca", "8h", 0.1988, 0.3969, 0], ["In", "2a", 0, 0, 0], ["O", "2b", 0, 0, 0.5], ["O", "8h", 0.1049, 0.6908, 0]], "relaxed_in": "r²SCAN", "starting_structure": "a calculated one from the Alexandria database"}, "ground_state": {"method": "r²SCAN", "program": "dft", "energy_above_hull_meV_per_atom": 124, "magnetic_order": "none"}, "notes_on_the_results": {"notes": ["By Löwdin's projections, In's p orbital along the axis of Vzz holds 0.40 electrons, and the two across it 0.39 each on average. These counts move charge from anions to cations, so they compare only between sites with like neighbours, and to about 0.03 electron. In our tests an imbalance of under 0.2 electron followed the gradient poorly.", "At Ca, O1 and O2, a coarser mesh of k-points may change the gradient by up to a quarter, or by 0.04 × 10²¹ V/m² where it is small."]}, "run_times": {"this_property": ["r²SCAN single point with electric field gradients, 2 runs (10 atoms): 7 s (1,296 k-points) and 10 s (2,916 k-points) on 16 vCPUs (AMD EPYC).", "r²SCAN single point (10 atoms, 768 k-points): 10 s on 4 vCPUs (AMD EPYC).", "Together these used 5.2 vCPU-minutes."]}}